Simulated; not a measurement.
{"formula": "CaNbO3", "space_group": "R3c", "property": "magnetic ground state among collinear orders", "method": {"name": "r²SCAN", "program": "dft", "known_error": "On oxides and halides that come out as metals without a U in our tests, it told rightly whether a magnet has a net moment or is an antiferromagnet in 25 of 44, and gave moments to 32 of 38 that have no magnetic order. Its competing phases and elements may have used any of our builds. Put on one zero, their energies agreed within 0.13 meV per atom in nine of ten, but about one magnetic run in fifty ended in another state."}, "notes": ["The moments are spins alone, and a site's is that within a sphere whose radius is about 0.4 of its atom's shortest bond.", "The polarisation is averaged over about 0.1 eV.", "Without a U, r²SCAN can turn an insulating oxide or halide with moments into a metal.", "r²SCAN can give a metal moments that are too large, or that the real one lacks, and can choose the wrong order."], "caution": "Some of these results are doubtful; see the notes after them.", "structure": {"cell": {"a": 5.6, "c": 13.708}, "sites": [["Ca", "6a", 0, 0, 0], ["Nb", "6a", 0, 0, 0.2358], ["O", "18b", 0.0898, 0.3376, 0.3162]], "relaxed_in": "r²SCAN", "starting_structure": "a calculated one from the Open Quantum Materials Database"}, "values": {"magnetic_order": "ferromagnetic", "kind_of_order_is_decided_in_this_method": false, "net_moment_μB_per_formula_unit": 0.18, "magnetisation_T": 0.034, "site_moments_μB": {"Nb": 0.09}, "spin_polarisation_at_fermi_level_percent": 10}, "ground_state": {"method": "r²SCAN", "program": "dft", "energy_above_hull_meV_per_atom": 84}, "notes_on_the_results": {"notes": ["Another structure of this formula, one from the Materials Project in space group Pnma, lies 23 meV per atom below the crystal.", "The magnetic order is undecided, since a rougher run with opposed spins, which are slight within the atomic spheres, ended near or below parallel spins and wasn't followed up. The values are for the lowest of the other states. The pairs that O bridges at over 140° are Nb–O–Nb at 3.96 Å (155°).", "No state is clearly lower than this one, of those found from six collinear starts. One rougher run, whose opposed spins are slight within the atomic spheres, ended 1.9 meV per Nb above parallel spins, and isn't counted among the other states."]}}